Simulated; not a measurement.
{"material": "amorphous W₅₂B₄₀Hf₈", "nominal_atomic_percent": {"B": 40.0, "Hf": 8.0, "W": 52.0}, "how_its_cells_were_made": "The learned potential PET-MAD-S 1.6 cooled 6 melts of about 100 atoms (starting temperature 4500 K) at 120 K/ps, with its pressure corrected to DFT's, to 45% of their starting temperature, and then to 300 K in a few ps. VASP, in r²SCAN at one k-point, without spin, then relaxed each glass's atoms and volume at 0 K. So fast a quench leaves more disorder than a real glass has, and the composition may really crystallise or unmix.", "cell": "Number 6 of 6. One cell's values scatter about the glass's.", "atoms_in_the_cell": {"B": 40, "Hf": 8, "W": 52}, "structure": {"method": "A learned potential's quench, relaxed in r²SCAN by VASP.", "cubic_cell_side_angstrom": 10.782, "positions_angstrom": {"B": [[0.33, 1.86, 6.8], [1.29, 4.8, 3.59], [10.57, 10.61, 0.73], [1.83, 4.03, 9.25], [0.11, 1.51, 10.64], [7.59, 10.32, 2.52], [5.17, 7.05, 4.85], [10.53, 8.39, 8.1], [8.05, 0.07, 4.33], [5.51, 3.4, 3.31], [4.52, 6.37, 1.02], [2.69, 7.28, 9.21], [8.08, 5.09, 7.16], [0.45, 6.4, 5.91], [7.81, 7.53, 0.76], [4.43, 9.74, 10.74], [0.05, 4.23, 8.71], [1.01, 0.35, 3.94], [7.59, 0.4, 9.8], [6.15, 7.67, 3.41], [3.99, 9.79, 1.67], [4.82, 3.3, 9.77], [9.44, 8.0, 9.3], [8.78, 2.03, 4.55], [6.87, 6.55, 4.56], [0.91, 7.29, 1.16], [2.86, 0.66, 8.15], [1.17, 3.79, 2.25], [10.7, 9.42, 3.98], [6.57, 3.64, 10.23], [8.68, 4.56, 0.92], [3.83, 10.54, 5.18], [5.86, 2.88, 6.8], [7.03, 4.05, 2.4], [8.04, 9.75, 5.83], [7.63, 3.26, 7.37], [0.22, 4.94, 4.93], [10.67, 0.08, 9.71], [3.02, 3.21, 5.52], [6.6, 9.85, 6.83]], "Hf": [[7.09, 4.04, 4.96], [1.61, 4.54, 6.92], [9.34, 1.73, 8.49], [0.34, 7.0, 3.53], [8.39, 2.02, 0.65], [2.69, 3.09, 0.45], [9.59, 3.88, 3.07], [5.9, 9.96, 4.3]], "W": [[1.75, 7.61, 7.27], [8.33, 8.52, 3.98], [6.54, 5.57, 0.38], [0.82, 10.3, 7.76], [9.93, 6.21, 7.89], [7.01, 1.74, 3.13], [3.78, 2.87, 7.79], [3.27, 3.54, 3.3], [4.85, 7.13, 8.57], [9.77, 8.55, 1.87], [10.67, 3.7, 0.12], [3.72, 8.15, 3.33], [3.08, 8.02, 0.45], [5.85, 8.26, 1.29], [4.25, 1.07, 9.89], [7.96, 6.21, 2.62], [5.4, 2.89, 1.15], [1.3, 2.04, 8.78], [2.26, 1.09, 6.03], [6.11, 0.21, 0.89], [1.43, 9.56, 2.18], [9.61, 6.45, 0.19], [9.01, 6.06, 5.27], [1.21, 5.95, 9.98], [0.89, 2.69, 4.54], [3.24, 0.57, 3.12], [5.96, 4.75, 8.25], [9.62, 3.49, 6.23], [10.09, 8.45, 6.01], [2.71, 6.27, 4.82], [3.76, 5.28, 10.01], [6.06, 9.65, 9.06], [2.51, 5.77, 1.9], [9.69, 0.41, 2.9], [10.03, 0.32, 5.59], [4.79, 1.99, 4.98], [8.62, 9.76, 8.07], [5.23, 5.59, 3.0], [7.44, 7.25, 9.27], [4.54, 4.93, 6.0], [3.3, 9.36, 8.72], [7.41, 1.24, 6.17], [4.41, 8.53, 6.34], [8.44, 9.52, 0.01], [4.86, 0.4, 7.14], [0.57, 8.69, 10.16], [0.92, 1.63, 1.96], [6.5, 1.97, 8.92], [1.91, 9.3, 5.09], [2.05, 0.12, 10.69], [6.99, 7.61, 6.54], [8.49, 4.38, 9.32]]}}, "density": {"method": "The volume that VASP's r²SCAN gave after the learned potential's quench.", "known_error": "Against 31 measured amorphous metals it was 3% high on average, and its root-mean-square error in a change was 9%.", "g_per_cm3": 15.1}, "resistivity": {"method": "Calculated by the Kubo–Greenwood formula, in r²SCAN without spin, by our plane-wave PAW DFT code, at 500 eV on a shifted 3×3×3 mesh. The formula's delta function is broadened to a half-width of 0.1 eV at 1/e of its height. The conductivity is averaged over the axes. The structure is VASP's relaxed one, with no thermal motion, so the temperature enters only by the Fermi function. Spin–orbit coupling, localisation beyond the cell, and a real sample's impurities, voids and surfaces are left out.", "known_error": "It narrowly missed our bar on 93 measured amorphous metals with under 40% of Mn, Fe and Co. It was about 10% low on average, and the root-mean-square error of the logarithm was 26% (32% among films), against 53% for one constant. By a split made afterwards, the 71 that are based on transition metals give 21% against 28%, with 83% of clearly different pairs in the right order, where our bar is 85%. All ten that measure over 300 µΩ cm came out at 0.4 to 0.7 of that. Only one of the 93 held nitrogen, and none was a boride or phosphide of an early transition metal.", "cautions": ["Some of these results are doubtful; see the notes after them."], "at_300_k_microohm_cm": 166.0, "at_other_broadenings_microohm_cm": {"0.05 eV": 166.0, "0.2 eV": 170.0, "0.4 eV": 169.0}, "notes_on_the_results": {"cautions": ["In this cell, the program found no broadening at which the conductivity is level at 300 K.", "Among the checked alloys that were calculated at 100 to 200 µΩ cm, one constant did as well as this method (22%), so a small difference from another such alloy may not be real."]}}, "density_of_states": {"method": "Our sums over the same levels, in r²SCAN without spin, by our plane-wave PAW DFT code, each broadened by exp(−x²/s²) with s = 0.15 eV, and counting both spins.", "known_error": "It wasn't checked against measurements. A measured Sommerfeld coefficient is larger than the bare one, by the electrons' coupling to vibrations and spins.", "at_the_fermi_level_per_ev_and_atom": 0.41}, "run_times": ["r²SCAN ground state and Kubo–Greenwood sums in our DFT code (100 atoms): 128 s on 16 vCPUs (AMD EPYC)."]}